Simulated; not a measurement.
{"formula": "AgCuZrTe3", "space_group": "C2/m", "property": "Seebeck coefficient against doping and temperature", "of": {"carriers": "holes"}, "method": {"name": "Boltzmann equation at a constant relaxation time, on r²SCAN's bands with spin–orbit coupling and without rVV10", "program": "The DFT code and BoltzTraP2 26.3.1", "known_error": "In our tests on 18 doped crystals with gaps under 1 eV in r²SCAN, it missed 76 measured coefficients by 24 μV/K in the median, and nine in ten by under 100. Our checks add no k-points between the lines that a note describes, so a value can occasionally be off by several times what they show, above all where many bands cross near an edge, as in a supercell."}, "notes": ["The undoped values hang on the gap, and the coefficient above all on the assumption that electrons and holes have the same relaxation time.", "Each mass is that of one parabolic band with as many holes and the same conductivity or Seebeck coefficient. Those are of the holes alone, and count the undoped crystal's own among them.", "The values without an axis are for grains of all orientations side by side. In so low a symmetry the axes are the conductivity's principal ones, which are found anew at each doping and temperature.", "While one sign of carrier conducts, the coefficient depends on how the relaxation time changes with energy, and not on its length. The second set of values has scattering in proportion to the density of states, which in doped crystals missed measurements by more, nearly always falling short, and sometimes had the wrong sign.", "Doping only moves the Fermi level in the static crystal's bands, which is crude at 10²¹ per cm³. Phonon drag and polarons are left out, and whether the crystal can be so doped or so heated isn't calculated.", "The remaining notes are on the crystal's structure and ground state.", "r²SCAN+rVV10 puts Cu's and Ag's filled d levels too high, so such a compound's gap is typically 0.6 to 1.1 eV too narrow, and can close.", "With spin–orbit coupling a gap in r²SCAN+rVV10 is usually too narrow, so it needn't be nearer the real one than the gap without."], "caution": "Some of these results are doubtful; see the notes after them.", "structure": {"cell": {"a": 20.537, "b": 4.095, "c": 7.612, "beta": 95.57}, "sites": [["Ag", "4i", 0.2038, 0, 0.4486], ["Cu", "4i", 0.4562, 0, 0.8586], ["Zr", "4i", 0.1453, 0, 0.0577], ["Te", "4i", 0.0716, 0, 0.3452], ["Te", "4i", 0.2542, 0, 0.7998], ["Te", "4i", 0.4149, 0, 0.1685]], "relaxed_in": "r²SCAN+rVV10", "starting_structure": "a calculated one, made by putting other elements into a structure from the Materials Project or the Crystallography Open Database and relaxing it with the learned potential PET-OMat"}, "values": {"net_doping_per_cm3": [1e+18, 1e+19, 1e+20, 1e+21], "seebeck_coefficient_microvolt_per_K": {"300 K": [393, 221, 84, 35], "600 K": [62, 206, 159, 69], "900 K": [30, 71, 190, 99]}, "seebeck_coefficient_with_scattering_by_density_of_states_microvolt_per_K": {"300 K": [349, 164, 27, -2], "600 K": [202, 205, 77, 5], "900 K": [116, 128, 112, 20]}, "seebeck_coefficient_by_axis_microvolt_per_K": {"best conducting": {"300 K": [390, 222, 79, 34], "600 K": [12, 177, 150, 73], "900 K": [-16, 26, 174, 106]}, "second": {"300 K": [397, 215, 89, 39], "600 K": [126, 257, 170, 65], "900 K": [85, 126, 210, 87]}, "third": {"300 K": [399, 226, 96, 35], "600 K": [252, 266, 180, 64], "900 K": [198, 215, 218, 90]}}, "conductivity_over_relaxation_time_1e18_per_ohm_m_s": {"300 K": [0.064, 0.61, 5.0, 29], "600 K": [0.51, 0.73, 4.5, 28], "900 K": [1.9, 2.0, 4.2, 27]}, "conductivity_over_relaxation_time_by_axis_1e18_per_ohm_m_s": {"best conducting": {"300 K": [0.13, 1.2, 9.8, 46], "600 K": [1.1, 1.4, 8.4, 47], "900 K": [4.0, 4.0, 7.8, 46]}, "second": {"300 K": [0.038, 0.36, 2.9, 22], "600 K": [0.26, 0.4, 2.7, 20], "900 K": [1.0, 1.1, 2.6, 18]}, "third": {"300 K": [0.029, 0.27, 2.4, 20], "600 K": [0.2, 0.34, 2.3, 18], "900 K": [0.76, 0.85, 2.3, 16]}}, "undoped_seebeck_coefficient_microvolt_per_K": {"300 K": 113, "600 K": 36, "900 K": 25}, "undoped_seebeck_coefficient_with_scattering_by_density_of_states_microvolt_per_K": {"300 K": 428, "600 K": 197, "900 K": 114}, "undoped_seebeck_coefficient_by_axis_microvolt_per_K": {"best conducting": {"300 K": 46, "600 K": -16, "900 K": -21}, "second": {"300 K": 208, "600 K": 97, "900 K": 80}, "third": {"300 K": 354, "600 K": 245, "900 K": 196}}, "undoped_conductivity_over_relaxation_time_1e18_per_ohm_m_s": {"300 K": 0.015, "600 K": 0.5, "900 K": 1.9}, "undoped_conductivity_over_relaxation_time_by_axis_1e18_per_ohm_m_s": {"best conducting": {"300 K": 0.032, "600 K": 1.1, "900 K": 4.0}, "second": {"300 K": 0.0075, "600 K": 0.25, "900 K": 1.0}, "third": {"300 K": 0.006, "600 K": 0.19, "900 K": 0.75}}, "undoped_carriers_of_each_sign_per_cm3": {"300 K": 1.6e+17, "600 K": 5.9e+18, "900 K": 2.7e+19}, "fermi_level_below_the_valence_band_top_eV": {"300 K": [-0.06, 0.01, 0.12, 0.37], "600 K": [-0.08, -0.04, 0.09, 0.35], "900 K": [-0.07, -0.06, 0.05, 0.33]}, "conductivity_mass_in_electron_masses": {"300 K": [0.45, 0.46, 0.56, 0.96], "600 K": [0.55, 0.56, 0.63, 0.99], "900 K": [0.68, 0.68, 0.73, 1.1]}, "seebeck_mass_in_electron_masses": {"300 K": [0.53, 0.54, 0.63, 1.2], "600 K": [0.63, 0.64, 0.73, 1.2], "900 K": [0.78, 0.79, 0.84, 1.2]}, "highest_power_factor_over_relaxation_time_1e10_W_per_m_K2_s": {"300 K": 3.8, "600 K": 14, "900 K": 26}, "doping_at_that_power_factor_per_cm3": {"300 K": 3e+20, "600 K": 1e+21, "900 K": 8e+20}, "seebeck_coefficient_at_that_power_factor_microvolt_per_K": {"300 K": 58, "600 K": 69, "900 K": 108}, "with_a_coefficient_of_at_least_100_microvolt_per_K": {"highest_power_factor_over_relaxation_time_1e10_W_per_m_K2_s": {"300 K": 3.6, "600 K": 13}, "doping_at_that_power_factor_per_cm3": {"300 K": 4e+19, "600 K": 4e+20}, "seebeck_coefficient_at_that_power_factor_microvolt_per_K": {"300 K": 127, "600 K": 101}}, "gap_of_these_bands_eV": 0.27}, "ground_state": {"method": "r²SCAN+rVV10", "program": "dft", "energy_above_hull_meV_per_atom": 0, "magnetic_order": "none"}, "notes_on_the_results": {"notes": ["The undoped crystal's own electrons and holes change the coefficient by 10 μV/K or more up to 10¹⁸ per cm³ at 300 K, up to 10¹⁹ at 600 K and up to 10²⁰ at 900 K, and the second set's often at heavier doping and lower temperature too. Those values hang on the gap, and on giving electrons and holes the same relaxation time. r²SCAN usually makes a gap too narrow. HSE06 gives these bands a gap of 0.54 eV.", "The bands have a gap of 0.27 eV, against a gap of 0.39 eV without spin–orbit coupling.", "Within 0.3 eV of their top, the valence bands have maxima at Γ (one valley).", "The sums count the calculated bands' states within 1.2 eV of the band edges, with BoltzTraP2's limit on the Fermi function's argument (fd._FD_XMAX) set to 60. For the second set, our script finds the mean squared velocity at each energy in bins of 0.005 meV, on up to eight randomly shifted k-meshes.", "BoltzTraP2 interpolated the bands from 490 k-points that symmetry leaves distinct, and misses further points near the edges by about 1 meV. The crystal's lattice planes lie up to 10.2 Å apart, so each k-point near a band edge was put on a line of 12 across the zone, at right angles to those planes. As a check, the sums were repeated with lines of half as many, and with a Fourier series that is smoother from one line to the next, and on a coarser mesh of the interpolated bands, each time with other random shifts. That changes the given tables of Seebeck coefficients and conductivities by 2% or less, with a coefficient's size taken as at least 86 μV/K and at most 500.", "The highest power factor is sought among the dopings of 10¹⁷ to 10²¹ per cm³ that give the coefficient the carriers' own sign, and leave the Fermi level within 0.5 eV of the gap. At 600 K it is still rising at one of those limits. At 300 and 600 K its coefficient is under 100 μV/K in size, so the carriers' own conduction of heat would leave a poor thermoelectric."]}, "run_times": {"this_property": ["r²SCAN single point, 2 runs (12 atoms): 12 s (36 k-points) and 27 s (135 k-points) on 4 vCPUs (AMD EPYC).", "r²SCAN single point with band energies, 2 runs (12 atoms, 80 k-points): 10 s (bands at 45 k-points) and 23 s (bands at 131 k-points) on 16 vCPUs (AMD EPYC).", "r²SCAN single point with band energies, 3 runs (12 atoms, 80 k-points, bands at 10 k-points): 18 to 29 s each on 4 vCPUs (AMD EPYC), summing to 76 s.", "r²SCAN+SOC single point with band energies, 3 runs (12 atoms, 60 k-points): from 47 s (bands at 40 k-points) to 78 s (bands at 144 k-points) on 16 vCPUs, summing to 2.9 min.", "r²SCAN+SOC single point with band energies, 2 runs (12 atoms, 60 k-points, bands at 121 k-points): 2.6 to 2.9 min each on 16 vCPUs (Intel Xeon).", "BoltzTraP2, band interpolation and Boltzmann transport, 4 runs (12 atoms, 11 bands): from 9 s to 38 s (both of those: 490 irreducible k-points) on 4 vCPUs, summing to 70 s.", "BoltzTraP2, band interpolation and search for valleys (12 atoms, 11 bands, 254 irreducible k-points): 3 s on 4 vCPUs (AMD EPYC).", "Together these used 2.6 vCPU-hours."]}}